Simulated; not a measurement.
{"formula": "TaTe2", "space_group": "C2/m", "property": "vacancy", "of": {"defect": "Ta vacancy", "site": ["Ta", "2a", 0, 0, 0], "charge": 0}, "method": {"name": "r²SCAN+rVV10 supercell, relaxed in a fixed cell", "program": "dft", "known_error": "In 25 pure metals the vacancy's energy was 0.3 eV from the measured one on average and up to 1.1 eV off; no alloy or metallic compound was checked, and of magnetic compounds only two oxides, whose O vacancies were 0.3 and 0.9 eV too high."}, "notes": ["It is in a supercell of 54 atoms that repeats every 11.0 Å.", "In the compound the chemical potential of Ta is at most its element's, and wherever it is lower, the vacancy costs less by as much.", "An element's sites are numbered in the order in which the structure lists them.", "The values leave out spin–orbit coupling."], "values": {"formation_energy_with_its_atom_put_in_its_element_eV": 2.61, "the_same_with_no_atom_moved_eV": 2.82, "element_as": "bcc Ta (space group Im-3m)", "change_of_net_moment_muB": 0.0}, "structure": {"cell": {"a": 14.876, "b": 3.662, "c": 9.475, "beta": 111.43}, "sites": [["Ta", "2a", 0, 0, 0], ["Ta", "4i", 0.3611, 0, 0.71], ["Te", "4i", 0.0058, 0, 0.3064], ["Te", "4i", 0.295, 0, 0.3804], ["Te", "4i", 0.3525, 0, 0.986]], "relaxed_in": "r²SCAN+rVV10", "starting_structure": "a measured one from the Crystallography Open Database"}, "ground_state": {"method": "r²SCAN+rVV10", "program": "dft", "energy_above_hull_meV_per_atom": 0, "magnetic_order": "none"}, "notes_on_the_results": {"notes": ["Of the sites that DFT relaxed, the cheapest is Ta1.", "Relaxing moves the nearest atoms: 6 Te by 0.05 to 0.22 Å inwards; 4 Ta by 0.12 Å outwards on average. The only distance that shortens by 0.4 Å or more, to under 3.6 Å, is Ta–Ta, from 3.66 to 3.12 Å.", "A learned potential (PET-OMat) gave DFT its first guesses, and found no other low minimum by pushing the atoms around this vacancy. Also relaxed: Ta2, 0.02 eV higher (its largest move is Te's 0.41 Å)."]}, "run_times": {"this_property": ["The learned potential PET-OMat, relaxations of a supercell with a vacancy (53 atoms, 2 defect positions): 48 s on 16 vCPUs (Intel Xeon).", "r²SCAN+rVV10 relaxation in a fixed cell, 4 runs (12 k-points): from 65 s (53 atoms, 6 steps) to 1.7 min (53 atoms, 8 steps) on 16 vCPUs (AMD EPYC), summing to 5.2 min.", "r²SCAN+rVV10 single point, 11 runs: from 25 s (53 atoms, 12 k-points) to 2.5 min (53 atoms, 108 k-points) on 16 vCPUs (AMD EPYC), summing to 12 min.", "r²SCAN+rVV10 single point (9 atoms, 72 k-points): 28 s on 4 vCPUs (AMD EPYC).", "Together these used 4.9 vCPU-hours.", "Its runs, timed or not, include those on the perfect crystal, but not any shared ones behind its element's energy."]}}